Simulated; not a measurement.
{"formula": "Yb3Fe5O12", "space_group": "Ia-3d", "property": "relaxed structure and formation energy", "method": {"name": "r²SCAN+U (U = 2.5 eV on Fe)", "program": "our DFT code", "known_error": "On oxides and halides with a U in our tests, it missed measured formation enthalpies by 0.03 eV per atom and volumes by 1% on average."}, "notes": ["A learned potential took the relaxation's first steps, and DFT finished it. No distortion of lower symmetry was looked for, except any that an order of spins or orbitals brings, so the crystal may be unstable against one.", "The values with spin–orbit coupling rest on a further run, with no atom moved and the spins started along c. All the others leave it out. In our tests on six compounds, our DFT code and VASP differed by 0.01 eV per atom on average in the coupling's effect on the formation energy.", "The hull is built from a list of measured and predicted phases of these elements, in the same method. Most of those were relaxed by a learned potential and then loosely by DFT, which in a few left the potential's cell as it was.", "The energies of the metals with a U, and of O₂, F₂ and Cl₂, each have a shift that is fitted to measured formation enthalpies.", "A label such as Fe1 counts that element's sites, in the structure's order.", "The formation energy is relative to fcc Yb, Fe's fitted energy and O₂'s fitted energy.", "Our list of phases has no other structure of this formula, so none was compared.", "r²SCAN binds trivalent Yb too weakly, by about 0.6 eV for each Yb atom beyond its usual error, and divalent YbCl₂ by 0.4, in our tests against measurement. It also puts Yb's filled 4f levels too high, which narrows the gap of a compound of divalent Yb or closes it.", "Beside the open 4f shell of trivalent Ce, Eu or Yb, the gap in r²SCAN+U usually opens at the 4f levels, and was 4 to 8 times too narrow in our tests on five oxides.", "r²SCAN+U can choose the wrong magnetic order, or give one to a crystal that really has none."], "caution": "Some of these results are doubtful; see the notes after them.", "structure": {"cell": {"a": 12.296}, "sites": [["Yb", "24c", 0.125, 0, 0.25], ["Fe", "16a", 0, 0, 0], ["Fe", "24d", 0.375, 0, 0.25], ["O", "96h", 0.0265, 0.0587, 0.6511]], "relaxed_in": "r²SCAN+U (U = 2.5 eV on Fe)", "before_relaxation": {"source": "a calculated one from the Materials Project", "space_group": "Ia-3d", "cell": {"a": 12.429}, "sites": [["Yb", "24c", 0.125, 0, 0.25], ["Fe", "16a", 0, 0, 0], ["Fe", "24d", 0.375, 0, 0.25], ["O", "96h", 0.0277, 0.0515, 0.6485]]}}, "values": {"formation_energy_eV_per_atom": -2.413, "energy_above_hull_meV_per_atom": 0, "band_gap_eV": 0.49, "gap_is_direct": true, "least_direct_gap_eV": 0.49, "density_g_per_cm3": 7.08, "volume_Å3_per_atom": 11.62, "magnetic_order": "ferrimagnetic", "kind_of_order_is_decided_in_this_method": true, "net_moment_μB_per_formula_unit": 2.0, "formation_energy_with_spin_orbit_eV_per_atom": -2.429, "band_gap_with_spin_orbit_eV": 0.44, "dimensions_of_bonding": 3, "is_polar": false, "nearest_neighbours_Å": {"Fe–O": 1.86, "Yb–O": 2.34}, "neighbours": {"Yb": "8 O (4 at 2.34 and 4 at 2.40 Å)", "Fe1": "6 O at 2.02 Å [FeO₆ octahedron, angles 83 to 97°]", "Fe2": "4 O at 1.86 Å [FeO₄ tetrahedron, angles 99 to 115°]", "O": "2 Fe at 1.86 and 2.02 Å (125° apart) and 2 Yb at 2.34 and 2.40 Å"}, "shortest_distances_of_other_pairs_Å": {"Yb–Fe": 3.07, "Fe–Fe": 3.44, "Yb–Yb": 3.76}, "lowest_mixture_of_other_formulas": [{"formula": "YbFeO3", "space_group": "P6_3cm", "share_of_atoms": 0.75, "formation_energy_eV_per_atom": -2.649, "structure_is_by_analogy": true}, {"formula": "Fe2O3", "space_group": "R-3c", "share_of_atoms": 0.25, "formation_energy_eV_per_atom": -1.703, "structure_is_from": "the Materials Project"}], "energy_above_that_mixture_meV_per_atom": -1}, "measured": ["Measured: density 7.082 g/cm³ (garnet).", "Measured: density 7.07 g/cm³ (garnet, X-ray density).", "Measured: density 7.06 g/cm³ (garnet, X-ray density).", "Measured: saturation moment per atom 0.00345 μB (garnet, 0 K)."], "notes_on_the_results": {"notes": ["Through its 8 O, Yb shares edges with 4 Yb and 6 Fe, and corners with 4 Fe. Through its 6 O, Fe1 shares edges with 6 Yb, and corners with 6 Fe (Fe–O–Fe 125°). Through its 4 O, Fe2 shares edges with 2 Yb, and corners with 4 Yb and 4 Fe (Fe–O–Fe 125°).", "The YbFeO₃ in the mixture lies 17 meV per atom below a measured form, which is in space group Pnma (COD 2107089).", "The relaxed crystal is itself among the listed phases, one from the Materials Project, and the Materials Project or the COD lists a sample in its space group.", "Occupations of the d shells' natural orbitals, out of 1 for each spin, with U = 2.5 eV on Fe: Fe1, majority 1.00 × 3, 0.99 × 2 and minority 0.27 × 2, 0.09 × 3; Fe2, majority 1.00, 0.99 × 4 and minority 0.24 × 2, 0.19, 0.14, 0.12.", "The electrons with a U may settle in several states, and this is the lowest that a search found in this cell.", "The band gap is direct, at Γ. Both edges of the gap belong to the majority spin.", "Spin–orbit coupling changes the gap by at most a third, and on average narrows the direct gaps by under a third of the least one, so the bands are taken not to be inverted by it. Its band edges weren't searched for again with spin–orbit coupling, so its gap with that may be too wide."]}, "run_times": {"relaxation_and_ground_state": ["The learned potential PET-OMat, first guess at the structure, which DFT may not use (80 atoms): 8 s on 4 vCPUs (Intel Xeon).", "Our DFT code, r²SCAN+U single point, 32 runs (80 atoms, spin-polarised): from 9 s to 25 min (both of those: 3×3×3 k-mesh, light settings) on one H100 GPU, summing to 2.5 h.", "Our DFT code, r²SCAN+U single point, 36 runs (80 atoms, spin-polarised): from 93 s to 91 min (both of those: 3×3×3 k-mesh, light settings) on 16 vCPUs, summing to 11 h.", "Our DFT code, r²SCAN+U single point, 3 runs (80 atoms, 3×3×3 k-mesh, light settings): from 3.2 min to 35 min (spin-polarised) on 4 vCPUs (Intel Xeon 6975P-C), summing to 60 min.", "Our DFT code, r²SCAN+U single point, 17 runs (spin-polarised, light settings): from 4.2 min (80 atoms, 3×3×3 k-mesh) to 3.2 h (160 atoms, 2×2×2 k-mesh) on 32 vCPUs, summing to 18 h.", "Our DFT code, r²SCAN+U search for the lowest filling of the orbitals (80 atoms, 2×2×2 k-mesh, spin-polarised, light settings): 43 min on 4 vCPUs (Intel Xeon).", "Our DFT code, r²SCAN+U search for the lowest filling of the orbitals (80 atoms, 2×2×2 k-mesh, spin-polarised, light settings): 2.7 min on 16 vCPUs (Intel Xeon).", "Our DFT code, r²SCAN+U relaxation, 2 runs (80 atoms, 3×3×3 k-mesh, spin-polarised, 5 steps): 5.7 to 9.2 min each on 16 vCPUs.", "Our DFT code, r²SCAN+U single point, with its SCF unconverged, 15 runs (80 atoms, 3×3×3 k-mesh, spin-polarised, light settings): 12 min to 1.8 h each on 16 vCPUs, summing to 14 h.", "Our DFT code, r²SCAN+U single point, with its SCF unconverged (160 atoms, 2×2×2 k-mesh, spin-polarised, light settings): 22 min on 32 vCPUs (AMD EPYC).", "Our DFT code, r²SCAN+U single point with band energies, 4 runs (80 atoms, spin-polarised): from 4.7 min (3×3×3 k-mesh, bands at 10 k-points) to 12 min (4×4×4 k-mesh, bands at 23 k-points) on 16 vCPUs (Intel Xeon), summing to 34 min.", "Our DFT code, r²SCAN+U+SOC single point with band energies (80 atoms, 3×3×3 k-mesh, bands at 10 k-points): 57 min on 32 vCPUs (Intel Xeon).", "Together these used 1042 vCPU-hours and 2.5 h of an H100."]}}